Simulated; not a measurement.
{"formula": "TaPtB", "space_group": "Cmcm", "property": "orbital make-up of the electronic states", "method": {"name": "r²SCAN, with Löwdin's projections of the states", "program": "our DFT code", "known_error": "In our tests on 61 crystals, our DFT code and VASP agreed within 0.05 eV on a centre and 1 point on a share nine times in ten, but another choice of orbitals often changes a share by 10 to 60% of itself, and typically moves a centre by 0.1 eV, or by 0.3 for an early metal's d and 0.7 for a metal's p."}, "notes": ["Our DFT code projects the states on free atoms' orbitals, made orthogonal by Löwdin's method, and our own script averages over energy, so counts and shares are approximate.", "A shell's centre is the mean energy of the middle 80% of its filled states, over all its element's atoms, and its marks are the means around their 10% and 90% points. Its count includes its share of the bonds, so a formally empty shell has one too.", "Energies are from the Fermi level, and states are counted down to −12 eV, or −17 for Ta 5d and B 2p. A shell may have gaps between its marks, so its centre is a mean and needn't be a level. Weight in a distant band can pull a mark far out, and the centre too.", "Densities of states are of both spins, and are converged to about 5%, except beside narrow peaks and in dips. Those at the Fermi level are averaged over about 0.1 eV, so beside a steep edge they take in its tail.", "The rest of the states lies in shells that aren't named, such as most elements' outer s, or in no orbital, as between the atoms. Most metals' empty p shells aren't projected on, so their neighbours' counts and shares take in part of that weight.", "These states are calculated without spin–orbit coupling, which would split Pt 5d and Ta 5d."], "structure": {"cell": {"a": 3.432, "b": 14.006, "c": 3.141}, "sites": [["Ta", "4c", 0, 0.0907, 0.25], ["Pt", "4c", 0, 0.3052, 0.25], ["B", "4c", 0, 0.4685, 0.25]], "relaxed_in": "r²SCAN", "starting_structure": "a calculated one from the Open Quantum Materials Database"}, "values": {"filled_shells": {"Ta 5d": {"electrons_per_atom": 3.9, "centre_eV": -3.82, "lower_mark_eV": -7.9, "upper_mark_eV": -0.8}, "Pt 5d": {"electrons_per_atom": 8.9, "centre_eV": -3.93, "lower_mark_eV": -6.2, "upper_mark_eV": -1.4}, "B 2p": {"electrons_per_atom": 2.6, "centre_eV": -5.41, "lower_mark_eV": -9.5, "upper_mark_eV": -1.9}}, "states_at_the_fermi_level_per_eV_per_atom": 0.29, "mean_states_per_eV_per_atom_in_ranges_from_the_fermi_level": {"−1.5 to 0 eV": 0.5, "−0.3 to 0 eV": 0.28, "0 to 0.3 eV": 0.32, "0 to 1.5 eV": 0.34}, "shares_at_the_fermi_level_percent": {"Ta 5d": 54, "Pt 5d": 28, "B 2p": 8, "the rest": 11}, "states_at_the_fermi_level_per_eV_per_atom_of_its_element": {"Ta 5d": 0.47, "Pt 5d": 0.24, "B 2p": 0.066}}, "ground_state": {"method": "r²SCAN", "program": "our DFT code", "energy_above_hull_meV_per_atom": 2, "magnetic_order": "none"}, "notes_on_the_results": {"notes": ["Within 1.5 eV of the Fermi level the density of states, per eV and atom and averaged over about 0.1 eV, is highest (0.91) at −1.15 eV. Within 1.5 eV of the Fermi level it is lowest (0.28) at +0.55 eV."]}, "run_times": {"this_property": ["Our DFT code, r²SCAN single point with density of states (6 atoms, 11×11×11 k-mesh, 8,400-point k-mesh for the density of states): 21 s on 16 vCPUs (AMD EPYC)."]}}